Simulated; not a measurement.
{"formula": "C11H10ClNO3", "space_group": "P2_1", "property": "effective masses", "method": {"name": "r²SCAN+rVV10 without spin–orbit coupling or phonons, as the bare bands' conductivity masses, averaged over each edge's carriers at 300 K", "program": "The DFT code and BoltzTraP2 26.3.1"}, "notes": ["A carrier's mass is the harmonic mean over directions.", "The distance to the next band is the least at one k-point, among the states within 0.1 eV of the edge.", "A density-of-states mass gives the effective density of states at 300 K, and can lie under the conductivity mass where a band isn't parabolic.", "Values are capped at 50 mₑ. A heavier mass is only rough, and the interpolation's noise can make it far too light.", "Coordinates of k are in the reciprocal axes of the conventional cell.", "The remaining notes are on the crystal's structure and ground state.", "In a crystal of molecules, the gap in r²SCAN+rVV10 was typically 35 to 45% narrower than by G₀W₀ in our tests."], "structure": {"cell": {"a": 6.237, "b": 7.153, "c": 11.607, "beta": 102.53}, "sites": [["C", "2a", 0.0251, 0, 0.0388], ["C", "2a", 0.0611, 0.5692, 0.4636], ["C", "2a", 0.1185, 0.9314, 0.1504], ["C", "2a", 0.1366, 0.9809, 0.9485], ["C", "2a", 0.1707, 0.0454, 0.6033], ["C", "2a", 0.3255, 0.8496, 0.1748], ["C", "2a", 0.343, 0.8928, 0.9683], ["C", "2a", 0.4107, 0.877, 0.7601], ["C", "2a", 0.4355, 0.8323, 0.0836], ["C", "2a", 0.4226, 0.3232, 0.3085], ["C", "2a", 0.4681, 0.8594, 0.8786], ["H", "2a", 0.0669, 0.667, 0.5355], ["H", "2a", 0.0596, 0.0347, 0.8626], ["H", "2a", 0.0639, 0.8677, 0.7158], ["H", "2a", 0.132, 0.4361, 0.4992], ["H", "2a", 0.1342, 0.5671, 0.9775], ["H", "2a", 0.1635, 0.6218, 0.4056], ["H", "2a", 0.3992, 0.799, 0.2625], ["H", "2a", 0.3665, 0.3066, 0.089], ["H", "2a", 0.4019, 0.2125, 0.4588], ["H", "2a", 0.4034, 0.268, 0.8985], ["O", "2a", 0.2255, 0.3399, 0.269], ["O", "2a", 0.3279, 0.131, 0.5791], ["O", "2a", 0.4887, 0.7499, 0.5879], ["N", "2a", 0.201, 0.925, 0.6955], ["Cl", "2a", 0.0287, 0.4467, 0.7392]], "relaxed_in": "r²SCAN+rVV10", "starting_structure": "a measured one from the Crystallography Open Database"}, "values": {"electron_mass_mₑ": 8.9, "electron_masses_by_direction_mₑ": {"at 7° from c": 6.7, "along b": 7.3, "at 7° from the normal to the bc plane": 19}, "electron_density_of_states_mass_mₑ": 6.2, "effective_density_of_conduction_states_at_300_K_per_cm3": 3.8e+20, "conduction_bottom_at": "zone-boundary point k = (0, 0, 0.5)", "distance_to_the_next_conduction_band_eV": 0.0, "hole_mass_mₑ": 43, "hole_masses_by_direction_mₑ": {"at 2° from the normal to the ab plane": 30, "along b": 35, "at 2° from a": "over 50"}, "hole_density_of_states_mass_mₑ": 19, "effective_density_of_valence_states_at_300_K_per_cm3": 2.1e+21, "valence_top_at": "zone-boundary point k = (0, 0, 0.5)", "distance_to_the_next_valence_band_eV": 0.0}, "ground_state": {"method": "r²SCAN+rVV10", "program": "dft", "energy_above_hull_meV_per_atom": 239, "magnetic_order": "none"}, "notes_on_the_results": {"notes": ["Holes, whose edge lies at the zone-boundary point k = (0, 0, 0.5): 29.8 mₑ at 2° from the normal to the ab plane, 34.9 along b and 140 at 2° from a, with a harmonic mean of 43.3. Their density-of-states mass, with all bands and valleys, is 19.0 mₑ. At the edge's own wavevector, the next band lies 0.04 eV lower. Among the states within 0.1 eV of the edge, that vertical distance falls to zero.", "The remaining notes are on the crystal's structure and ground state.", "Its volume ends 8% smaller than in the measured structure from which it began. The calculation leaves out thermal and zero-point expansion."], "on_the_method": {"known_error": "We have no test on crystals of molecules or on bands as narrow as its electrons' and holes', whose masses depend strongly on the functional, and whose real carriers often hop as small polarons."}}, "run_times": {"this_property": ["r²SCAN+rVV10 single point with band energies, 5 runs (52 atoms, 24 k-points): from 12 s (bands at 1 k-point) to 87 s (bands at 320 k-points) on 16 vCPUs (AMD EPYC), summing to 3.5 min.", "BoltzTraP2, band interpolation and Boltzmann transport (52 atoms, 4 bands, 202 irreducible k-points): 3 s on 4 vCPUs (Intel Xeon).", "Together these used 55 vCPU-minutes."]}}